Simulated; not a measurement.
{"formula": "Pb2ZrTiO6", "space_group": "R3m", "property": "a dopant's or impurity's charge states, levels and formation energy", "of": {"defect": "Zn on Pb's site", "site": ["Pb", "3a", 0, 0, 0.4975]}, "series": ["Guests on Pb's site in Pb2ZrTiO6 (R3m)", "Zn on Pb's site in different crystals"], "results": {"r²SCAN": {"method": {"name": "r²SCAN supercell at one k-point, searched from several starting structures in PBEsol, corrected for its size, and set against HSE06's band edges, with the energies of the states that are stable or nearly so from a larger supercell of 130 atoms", "program": "VASP 6.6.1 for the supercells and the alignment of the band edges, and our DFT code for the host's permittivities, gap in HSE06 and competing phases, with our own scripts for the search, the relaxations and the size correction", "known_error": "As it's run here, against 16 measured levels of s and p elements on a site (12 in Si or Ge), this method was 0.09 eV off on average, or 7% of the gap (34% at worst), where guessing mid-gap is 31% off. That passed our mark. It gave no value for 2 more. The tests of the method as it's run here weren't blind: the calculation, and our rules for which values count, were refined after results on those cases had been seen, though nothing was fitted to them. Localised holes have come out as much as 0.8 eV too deep, which for Zn in Ga₂O₃ was 108% of the measured depth. Formation energies were checked only for 8 interstitial 3d metals in Si, and were 0.43 eV (16%) from measured ones on average, and mostly too low.", "formation_energies": "They are VASP's, all lowered by 0.09 eV, which is our DFT code's difference from it on single points at a charge of 0, each with its own elements. That is because VASP's PAW files here are lighter."}, "values": {"host_band_gap_in_HSE06_eV": 3.88, "stable_charges": null, "transition_levels": [{"charges": "+2/+1", "above_valence_band_eV": null, "below_conduction_band_eV": null}, {"charges": "+1/0", "rests_on": "the carrier's orbital in the distorted cell without it, which avoids self-interaction", "above_valence_band_eV": 0.5, "below_conduction_band_eV": 3.38, "kind": "hole localised at the defect"}, {"charges": "0/-2", "above_valence_band_eV": 3.18, "below_conduction_band_eV": 0.7}], "formation_energy_with_fermi_level_at_valence_band_top_eV": {"+2": null, "+1": 0.99, "0": 1.49, "-1": 4.85, "-2": 7.85}, "formation_energy_with_fermi_level_in_mid_gap_eV": 1.49, "growth_for_these_energies": {"favours_the_defect": "most", "chemical_potentials_from_elements_at_0_K_eV": {"Zn": -2.18, "Pb": -1.39}, "in_equilibrium_with": ["the phases into which the crystal would decompose, in its place", "solid PbO from the Materials Project", "solid ZnO from the Materials Project"]}, "unpaired_electrons": {"+2": 0, "+1": 1, "0": 0, "-2": 0}, "capture_of_a_carrier": {"charge_before": -2, "captures": "hole", "zero_phonon_line_eV": 3.0, "relaxation_energy_eV": 1.27, "mean_phonon_energy_meV": 31, "huang_rhys_factor": 41.6, "classical_barrier_to_nonradiative_capture_eV": 0.59, "emission_peak_if_radiative_eV": 1.73, "emission_width_at_300_K_eV": 0.64}}, "bader_charges": {"method": "Bader's partition of r²SCAN's density in our DFT code, on VASP's structures and spins, in units of e. They are usually much smaller than formal charges.", "by_the_cell's_charge": {"+2": {"guest": 1.35, "atom_that_it_replaces": 1.4, "nearest_neighbours": [{"element": "O", "count": 4, "mean_charge": -1.15, "in_the_perfect_crystal": -1.3}]}, "0": {"guest": 1.3, "atom_that_it_replaces": 1.4, "nearest_neighbours": [{"element": "O", "count": 4, "mean_charge": -1.32, "in_the_perfect_crystal": -1.3}]}, "−2": {"guest": 0.15, "atom_that_it_replaces": 1.4, "nearest_neighbours": [{"element": "Zr", "count": 4, "mean_charge": 2.63, "in_the_perfect_crystal": 2.64}, {"element": "O", "count": 12, "mean_charge": -1.3, "in_the_perfect_crystal": -1.3}]}}}, "second_code": {"method": "Our DFT code repeated the stable states in r²SCAN as single points on VASP's structures and spins, with its own PAW files and its own energies of the elements. It then searched each for a lower electronic state, with the spin free and the atoms held. The structures, the band edges, any change in a larger supercell and any hydrogen-like estimate are taken from the first calculation, so those aren't checked. For a localised carrier only the closed shell at its structure was repeated, since its energy is taken from that.", "levels_above_valence_band": {"(+1/0)": {"VASP_eV": 0.5, "dft_eV": 0.51, "difference_as_percent_of_the_gap": 0.2}, "(0/−2)": {"VASP_eV": 3.18, "dft_eV": 3.21, "difference_as_percent_of_the_gap": 0.8}}, "formation_energy_from_the_elements_in_mid_gap": {"VASP_eV": 0.79, "dft_eV": 0.7, "difference_as_percent": -11.6}, "search_by_charge": {"+2": "It found no state more than 0.05 eV lower.", "0": "It found no state more than 0.05 eV lower.", "−2": "It found no state more than 0.05 eV lower."}}}, "HSE06": {"method": {"name": "HSE06 supercell at one k-point, with the atoms relaxed from where r²SCAN left them after a search in PBEsol, and corrected for its size, with r²SCAN's changes of energy in a larger supercell of 130 atoms", "program": "Our DFT code, after the semilocal runs in VASP 6.6.1, with our own scripts for the search, the relaxations and the size correction", "known_error": "As it's run here, against 18 measured levels of s and p elements on a site (13 in Si or Ge), this method was 0.08 eV off on average, or 9% of the gap (36% at worst), and mostly too high, where guessing mid-gap is 32% off. That passed our mark. The tests of the method as it's run here weren't blind: the calculation, and our rules for which values count, were refined after results on those cases had been seen, though nothing was fitted to them. It usually binds a localised hole less deeply than the study in r²SCAN does."}, "values": {"stable_charges": null, "transition_levels": null}}, "DD-RSH-CAM": {"method": {"name": "DD-RSH-CAM supercell at one k-point, with the atoms relaxed from where r²SCAN left them after a search in PBEsol, and corrected for its size, with r²SCAN's changes of energy in a larger supercell of 130 atoms", "program": "Our DFT code, after the semilocal runs in VASP 6.6.1, with our own scripts for the search, the relaxations and the size correction", "known_error": "As it's run here, against 16 measured levels of s and p elements on a site (13 in Si or Ge), this method was 0.10 eV off on average, or 10% of the gap (42% at worst), and mostly too high, where guessing mid-gap is 31% off. That passed our mark. It gave no value for 2 more. The tests of the method as it's run here weren't blind: the calculation, and our rules for which values count, were refined after results on those cases had been seen, though nothing was fitted to them. Localised holes have come out over 1 eV too deep, which for Li in MgO is over 150% of the measured depth."}, "values": {"host_band_gap_eV": 4.42, "stable_charges": null, "transition_levels": [{"charges": "+2/0", "above_valence_band_eV": null, "below_conduction_band_eV": null}, {"charges": "0/-2", "above_valence_band_eV": 3.71, "below_conduction_band_eV": 0.7}]}}}, "agreement": "This defect has no settled list of stable charges in r²SCAN, HSE06 or DD-RSH-CAM, so the functionals aren't compared on those, or on whether it has donor or acceptor levels. The one level that can be compared is (0/−2): r²SCAN and DD-RSH-CAM put it 82% and 84% of the way up their gaps, and differ by 2% of the gap. Levels that aren't settled in r²SCAN, HSE06 and DD-RSH-CAM are left out of this comparison, and may differ more. These results aren't independent: the hybrids start from r²SCAN's structures and spins, or from each other's, and try no other charge, and r²SCAN takes HSE06's band edges.", "formation_energy_from_the_elements_in_mid_gap": {"about": "The guest comes from its element at 0 K, and any atom that it replaces returns to its own, so no compound limits their chemical potentials. The Fermi level is in the middle of HSE06's gap, and each method has its own lowest charge there. The elements have r²SCAN's structures and magnetic orders in each method, but for weak moments and moves worth under 0.05 eV, and any change that r²SCAN found in a larger supercell is added in each. Unless it's noted otherwise, the r²SCAN and rev-vdW-DF2 values are VASP's, shifted by our DFT code's difference from it on single points in r²SCAN. The HSE06 value comes from the same code and supercells as its levels, with no dispersion forces. The rev-vdW-DF2 value comes from single points in VASP on r²SCAN's structures and spins, at each charge within 0.5 eV of the lowest in r²SCAN. HSE06's and rev-vdW-DF2's formation energies haven't been checked against measurements.", "r²SCAN": {"program": "VASP, shifted towards our DFT code", "charge": 0, "energy_eV": 0.7}, "HSE06": {"no_value": "It isn't settled in this method."}, "rev-vdW-DF2": {"program": "VASP, shifted towards our DFT code", "charge": 0, "energy_eV": 0.9}, "agreement": {"on_the_sign": "they agree", "spread_eV": 0.2, "spread_as_percent_of_the_mean_size": 25}}, "explaining_quantities": {"about": "These are for the first supercell, and the charges that came out stable, except those whose energy is only an estimate. Each functional relaxes from the last one's structure, and stops once it's predicted to gain under 8 meV more (16 in r²SCAN, after its first step), so distances may be a few hundredths of an Å off its own minimum, or still the last one's. One k-point can split bonds that should be equal, by as much as 6% for a soft centre in a narrow gap, and so a splitting of that size doesn't show a real distortion. A guest's move off its site may be false too. Orbitals are Kohn–Sham ones at the supercell's one k-point, which misses the band edges, and count from that functional's own valence-band top with no correction for the cell's charge, so they aren't transition levels. The nearest atoms needn't all be bonded.", "host_band_edges_on_r²SCAN's_structure_with_the_mean_potentials_aligned": {"r²SCAN": {"valence_band_top_eV": 0.0, "conduction_band_bottom_eV": 2.99}, "HSE06": {"valence_band_top_eV": -0.43, "conduction_band_bottom_eV": 3.45}}, "host_static_permittivity_in_r²SCAN_principal_values": [30.0, 177.4, 177.4], "r²SCAN": {"moments_and_shares": "within VASP's atomic spheres", "nearest_atoms_of_the_replaced_atom_Å": {"O": [2.5, 2.5, 2.5, 2.88, 2.89, 2.89, 2.91, 2.91, 2.91]}, "by_charge": {"+2": {"is_settled": false, "nearest_atoms_Å": {"O": [1.98, 2.01, 2.01, 2.1, 2.86, 2.91, 3.14], "Zr": [3.01], "Ti": [3.01]}, "guest_off_its_site_Å": 0.69, "largest_move_of_a_host_atom_Å": 1.65, "the_cell's_moment_μB": 0, "highest_filled_orbital": {"eV": -0.27, "percent_on_the_guest": 0}, "lowest_empty_orbital": {"eV": 2.98, "percent_on_the_guest": 1}}, "+1": {"is_settled": false, "nearest_atoms_Å": {"O": [1.91, 1.91, 1.91, 1.92], "Zr": [2.99, 3.07], "Pb": [2.99], "Ti": [3.02, 3.02]}, "guest_off_its_site_Å": 1.37, "largest_move_of_a_host_atom_Å": 0.26, "percent_of_the_trapped_carrier_on_the_guest": 32}, "0": {"is_settled": false, "nearest_atoms_Å": {"O": [2.02, 2.02, 2.02, 2.02], "Zr": [2.99, 3.07], "Ti": [3.02, 3.02], "Pb": [3.09]}, "guest_off_its_site_Å": 1.24, "largest_move_of_a_host_atom_Å": 0.23, "the_cell's_moment_μB": 0, "highest_filled_orbital": {"eV": -0.23, "percent_on_the_guest": 11}, "lowest_empty_orbital": {"eV": 3.08, "percent_on_the_guest": 0}}, "-2": {"is_settled": false, "nearest_atoms_Å": {"O": [2.85, 2.89, 2.92, 2.98, 2.98, 3.01, 3.01, 3.03, 3.04, 3.12, 3.14, 3.16]}, "guest_off_its_site_Å": 0.27, "largest_move_of_a_host_atom_Å": 0.21, "the_cell's_moment_μB": 0, "highest_filled_orbital": {"eV": 1.82, "percent_on_the_guest": 56}, "lowest_empty_orbital": {"eV": 3.04, "percent_on_the_guest": 0}}}}, "HSE06": {"moments_and_shares": "Hirshfeld's and Voronoi's, in our DFT code", "nearest_atoms_of_the_replaced_atom_Å": {"O": [2.47, 2.47, 2.48, 2.89, 2.9, 2.9, 2.92, 2.92, 2.93]}, "by_charge": {"+2": {"is_settled": false, "nearest_atoms_Å": {"O": [1.99, 2.04, 2.04, 2.07, 2.85, 2.9, 3.13], "Zr": [3.0], "Ti": [3.0]}, "guest_off_its_site_Å": 0.69, "largest_move_of_a_host_atom_Å": 1.65, "the_cell's_moment_μB": 0, "highest_filled_orbital": {"eV": -0.3, "percent_on_the_guest": 0}, "lowest_empty_orbital": {"eV": 3.96, "percent_on_the_guest": 0}}, "0": {"is_settled": false, "nearest_atoms_Å": {"O": [2.01, 2.01, 2.03, 2.04], "Zr": [2.97, 3.07], "Ti": [3.02, 3.03], "Pb": [3.1]}, "guest_off_its_site_Å": 1.24, "largest_move_of_a_host_atom_Å": 0.22, "the_cell's_moment_μB": 0, "highest_filled_orbital": {"eV": -0.29, "percent_on_the_guest": 0}, "lowest_empty_orbital": {"eV": 4.07, "percent_on_the_guest": 0}}, "-2": {"is_settled": false, "nearest_atoms_Å": {"O": [2.84, 2.86, 2.89, 2.98, 2.98, 3.01, 3.01, 3.03, 3.03, 3.14, 3.16, 3.18]}, "guest_off_its_site_Å": 0.28, "largest_move_of_a_host_atom_Å": 0.21, "the_cell's_moment_μB": 0, "highest_filled_orbital": {"eV": 2.09, "percent_on_the_guest": 56}, "lowest_empty_orbital": {"eV": 4.03, "percent_on_the_guest": 0}}}}, "DD-RSH-CAM": {"moments_and_shares": "Hirshfeld's and Voronoi's, in our DFT code", "nearest_atoms_of_the_replaced_atom_Å": {"O": [2.44, 2.45, 2.45, 2.89, 2.9, 2.9, 2.92, 2.92, 2.93]}, "by_charge": {"+2": {"is_settled": false, "nearest_atoms_Å": {"O": [2.02, 2.04, 2.05, 2.07, 2.82, 2.87, 3.14], "Zr": [3.0], "Ti": [3.0]}, "guest_off_its_site_Å": 0.68, "largest_move_of_a_host_atom_Å": 1.65, "the_cell's_moment_μB": 0, "highest_filled_orbital": {"eV": -0.28, "percent_on_the_guest": 0}, "lowest_empty_orbital": {"eV": 4.58, "percent_on_the_guest": 1}}, "0": {"is_settled": false, "nearest_atoms_Å": {"O": [2.01, 2.0, 2.03, 2.04], "Zr": [2.97, 3.07], "Ti": [3.02, 3.03], "Pb": [3.1]}, "guest_off_its_site_Å": 1.24, "largest_move_of_a_host_atom_Å": 0.21, "the_cell's_moment_μB": 0, "highest_filled_orbital": {"eV": -0.28, "percent_on_the_guest": 0}, "lowest_empty_orbital": {"eV": 4.74, "percent_on_the_guest": 1}}, "-2": {"is_settled": false, "nearest_atoms_Å": {"O": [2.82, 2.84, 2.86, 2.98, 2.99, 3.0, 3.01, 3.03, 3.03, 3.17, 3.18, 3.2]}, "guest_off_its_site_Å": 0.28, "largest_move_of_a_host_atom_Å": 0.21, "the_cell's_moment_μB": 0, "highest_filled_orbital": {"eV": 2.33, "percent_on_the_guest": 56}, "lowest_empty_orbital": {"eV": 4.68, "percent_on_the_guest": 0}}}}}, "structure": {"host": {"relaxed_in": "r²SCAN", "relaxed_by": "our DFT code", "cell": {"a": 5.734, "c": 14.243}, "sites": [["Pb", "3a", 0, 0, 0], ["Pb", "3a", 0, 0, 0.4975], ["Zr", "3a", 0, 0, 0.7297], ["Ti", "3a", 0, 0, 0.2297], ["O", "9b", 0.1667, 0.8333, 0.2936], ["O", "9b", 0.1768, 0.8232, 0.7988]], "starting_structure": "a calculated one from the Materials Project"}, "defect_in_r²SCAN": {"supercell_vectors_Å": [[5.734, -6.621, -4.748], [-2.867, 8.276, -4.748], [5.734, 6.621, 4.748]], "the_16_nearest_atoms_from_the_guest_by_charge_Å": {"+2, not settled": [["O", -0.49, -1.44, 1.26], ["O", -0.6, 1.84, -0.56], ["O", 1.87, 0.19, -0.71], ["O", 0.87, 0.99, 1.64], ["O", -2.1, 0.94, 1.69], ["O", 0.82, -2.66, -0.84], ["Zr", -0.66, 0.0, 2.93], ["Ti", 2.44, 1.63, 0.65], ["O", -2.02, 2.27, -0.78], ["Zr", 2.31, -1.62, -1.77], ["Ti", -0.66, -3.28, 0.51], ["O", -1.93, -2.67, -0.84], ["O", 0.75, -0.89, -3.2], ["Pb", 2.2, -1.63, 2.04], ["O", -3.6, 0.03, -0.68], ["Pb", -0.51, 3.18, 1.94]], "+1, not settled": [["O", 0.26, 1.42, 1.25], ["O", 0.18, -1.67, -0.92], ["O", 1.53, 0.69, -0.92], ["O", -1.08, -0.94, 1.27], ["Zr", 1.87, -1.05, -2.07], ["Pb", 1.93, -1.11, 2.0], ["Ti", -1.16, -2.76, 0.42], ["Ti", 1.82, 2.38, 0.41], ["Zr", -1.12, 0.65, 2.78], ["O", -2.52, -2.03, -0.91], ["O", 0.46, 3.19, -0.95], ["O", 0.32, -0.19, -3.41], ["O", -2.68, 1.53, 1.58], ["O", 0.35, -3.45, 1.38], ["O", 3.14, 1.49, 1.43], ["O", 0.47, -0.22, 3.8]], "0, not settled": [["O", -1.01, -1.04, 1.4], ["O", 0.38, 1.42, 1.38], ["O", 1.7, 0.65, -0.87], ["O", 0.31, -1.8, -0.87], ["Zr", 1.97, -1.11, -1.95], ["Ti", -1.05, -2.78, 0.51], ["Ti", 1.89, 2.3, 0.51], ["Zr", -1.0, 0.57, 2.85], ["Pb", 2.01, -1.17, 2.04], ["O", -2.4, -2.06, -0.83], ["O", 0.55, 3.1, -0.87], ["O", 0.43, -0.23, -3.32], ["O", -2.56, 1.48, 1.64], ["O", 0.45, -3.53, 1.46], ["O", 3.25, 1.43, 1.5], ["O", 0.57, -0.28, 3.87]], "-2, not settled": [["O", -1.52, 0.86, 2.26], ["O", 0.0, -1.78, 2.27], ["O", 1.59, 0.89, 2.28], ["O", -1.59, 2.52, -0.14], ["O", 1.41, -2.63, -0.1], ["O", -3.0, 0.13, -0.13], ["O", 1.62, 2.53, -0.13], ["O", -1.41, -2.69, -0.1], ["O", 3.04, 0.15, -0.16], ["O", -1.4, -0.81, -2.66], ["O", 1.52, -0.75, -2.64], ["O", 0.06, 1.7, -2.66], ["Zr", -2.71, -1.57, -1.16], ["Zr", 0.02, 3.2, -1.15], ["Zr", 2.82, -1.61, -1.14], ["Zr", 0.07, 0.05, 3.48]]}}}, "notes": {"on all the methods": ["Charges from +2 to −2 were calculated, in a supercell of 60 atoms whose images lie 10.0 Å apart. There, at one mean-value k-point, away from Γ, VASP relaxed 92 defect structures with PBEsol, and then, with r²SCAN, the best at each charge that the defect held. A relaxation stops, often at its first step in the second functional, once it is predicted to gain under 4 meV more in the first or 8 meV in the second (16 after its first step), and that gain is counted. One that runs out of steps may have up to 50 meV left. The size correction (after Kumagai and Oba) uses a static permittivity of 30 to 177 by axis. Of the structures in PBEsol, 32 began from random distortions on the reported site, at charges of +2, 0, −1 and −2, and twelve of these came to no usable end. Where PBEsol left other forms near the best there, the lowest few were relaxed in r²SCAN too. Last, eleven in PBEsol began from the best structure of a nearby charge. That stage found no clearly lower state that is counted. Since the first supercell's size can decide between close structures, one more of them, at a charge of 0, was relaxed in r²SCAN in a larger one too. No clearly lower state came of that. Each of two sites of Pb had its own search through the charges. The numbers here are for the site Pb2, on which the defect costs least in r²SCAN, to within 0.1 eV, in mid-gap.", "An electron that might trap itself beside it wasn't sought.", "An element's sites are numbered in the order in which the structure lists them.", "Every value leaves out spin–orbit coupling, which in r²SCAN narrows the host's gap by 0.03 eV (1%).", "The host was relaxed with its symmetry kept. On a coarser k-mesh that both codes took, VASP's gap with the supercell's PAW files differs from our DFT code's in HSE06 by −0.056 eV (−1.4%), and in DD-RSH-CAM by +0.013 eV (+0.3%). The conduction-band bottom is set by our DFT code's gap, so depths below it from VASP's cells would change by as much against VASP's own.", "DD-RSH-CAM's share of exact exchange comes from the electronic permittivity in r²SCAN, and wasn't made self-consistent. Fitted to the screening in the random-phase approximation on r²SCAN's bands, its inverse range is 1.40 Å⁻¹.", "The search can still miss a lower structure. In 91 settled defects of a random sample, twelve further random starting structures at each charge that they held lowered the least energy at some Fermi level by over 0.1 eV in 11, in r²SCAN's first supercell. The median of those falls was 0.4 eV (17% of the gap), and the largest 1.9 eV. Counting unstable charges too, 27 of 424 states fell by over 0.1 eV. This record's values include no such further random structures.", "To scale any error here, 0.1 eV is 2.6% of this crystal's gap in HSE06. The tests and other runs of ours that the methods' notes cite mostly used earlier builds of the programs."], "on r²SCAN": ["Aligned by the mean electrostatic potential, HSE06's valence-band top lies 0.43 eV below r²SCAN's, and its conduction-band bottom 0.46 eV above r²SCAN's, whose gap is 2.99 eV with the supercell's settings. Unless it is said below, a deep level stays put while those edges move, so its depth changes by that edge's shift.", "With r²SCAN, VASP also relaxed the states that are stable or nearly so in a larger supercell, of 130 atoms whose images lie 12.8 Å apart, and corrected them likewise. That changed their energies by −0.01 eV at +2, 0.00 eV at +1 with the hole trapped, +0.01 eV at 0, −0.03 eV at −1 and −0.07 eV at −2. The results include those changes, while the structures and the relaxation that follows a capture are the first cell's. Any other charge takes the change of the nearest one that was repeated without a trapped carrier. Counting from the valence-band top, the first cell alone gave (+2/+1) unsettled at 0.06 eV; (+1/0) at 0.49 eV; (0/−2) at 3.22 eV.", "At the level (+1/0) the hole is localised on and around one Zn (one with 4 O neighbours). Its energy is taken from the orbital that it empties, in the distorted cell with that orbital filled, since r²SCAN would spread it out, and moves with the valence-band top from r²SCAN to HSE06. The level (0/−2) takes more than one electron at once (negative U), and there the charge −1 lies 0.18 eV higher.", "At a charge of 0, it has 4 O at 2.02 Å, where Pb had 9 O at 2.48 to 2.90 Å (of which 5 O are now 3.27 to 4.10 Å away), and lies 1.2 Å off the site. At a charge of +2, it has 5 O at 1.98 to 2.91 Å, where Pb had 9 O at 2.48 to 2.90 Å (of which 4 O are now 2.86 to 3.66 Å away), and lies 0.7 Å off the site, and one O atom has moved 1.6 Å towards the defect's site, and two O have formed a bond of 1.50 Å. At a charge of −2, it has 12 O at 2.85 to 3.16 Å and 4 Zr at 3.34 to 3.48 Å, where Pb had 10 O at 2.48 to 3.34 Å and 2 Zr at 3.31 to 3.61 Å, and lies 0.3 Å off the site. At a charge of +1 the defect has the localised hole. 32% of its orbital is on one Zn, with 57% in all on four O nearby. The Zn's 4 bonds to O, of 2.02 Å, shorten by 0.11 Å.", "These energies put the crystal 31 meV per atom above its competing phases of other formulas, so it is taken as level with them, which narrows the chemical potentials' range or fixes them.", "At a charge of −2 the defect can capture a hole from the valence-band top, which frees 3.00 eV. The atoms then move, by 6.2 amu^½ Å in mass-weighted distance, and give 1.27 eV to phonons, so the emission peaks at 1.73 eV. Of that relaxation, 0.34 eV is the correction for the cell's size, mostly for the ions' polarisation beyond it. The motion and its forces are only those within the cell. By the forces that set off that motion, the phonons' mean energy is 31 meV, and so the Huang–Rhys factor is 42. That makes the band 0.46 eV wide at half its height in the cold, and 0.64 eV at 300 K. The two states' parabolas cross 0.59 eV up, which is the classical barrier to capture without light. Any error in HSE06's gap passes into these energies. This capture is at the level (−1/−2), 3.00 eV above the valence-band top and 0.88 eV below the conduction-band bottom. That isn't among the levels above, since the state at a charge of −1 misses being stable by 0.18 eV where it comes nearest. In that state, with one unpaired electron and 57% of the atoms' spin on one Zn, it has 7 O at 2.18 to 3.08 Å, where Pb had 9 O at 2.48 to 2.90 Å (of which 2 O are now 3.12 Å away), and lies 0.4 Å off the site. Stiff modes rule the phonons' mean energy, so the Huang–Rhys factor is a lower bound. In our tests of an earlier version of this method in GaN, emission peaks were 0.15 to 0.9 eV too low, or 4 to 26% of its gap.", "At a charge of +2 at least one starting structure didn't settle, or moved atoms too far out for this cell, and is left out. At a charge of +2 the search's last stage found a form 0.6 eV lower in PBEsol. It isn't counted, since it moved atoms too far out for this cell, may have distorted the crystal as a whole, or didn't settle in r²SCAN, so such a state isn't ruled out, and the energy and levels at that charge may be off by as much.", "The levels on the other site are only for information, and are from r²SCAN's energies in the first supercell, counted from HSE06's valence-band top. On Pb1 it costs 0.05 eV more in mid-gap, and has (+2/+1) unsettled at 0.25 eV; (+1/0) at 0.50 eV; (0/−2) at 3.16 eV.", "At a charge of +2 a lower form was found that couldn't be counted, so its energy and levels aren't settled.", "These numbers aren't settled, and are only for information. The charges that came out stable are +2, +1, 0 and −2. With the Fermi level at the valence-band top, the formation energy came out at 0.92 eV at a charge of +2. Counted from the valence-band top, the runs put the level (+2/+1) at 0.07 eV.", "O₂ is taken as no richer than at 1000 K and 1 bar, and all else is at 0 K.", "In GaN, two holes that spread as far over their neighbours as this one still came out about 0.2 eV too deep, or 6% of its gap, in the larger supercell. By this method, but for the move of the conduction-band bottom to HSE06's, the last electron at a charge of −2 is bound hardly more deeply, if at all, than one that traps itself in the perfect crystal, which gains 0.39 eV with its self-interaction avoided. So it may belong or pass to the host, and that charge may not be stable. In such a compound of Pb and Ti, HSE06's gap may be too wide as well as too narrow, and the levels' depths err with it. The edges' error also passes into the formation energies of charged states, and of those with a shallow or localised carrier.", "At a charge of +2, some of the holes are in a bond between the host's own O atoms. In r²SCAN the lowest such bond that we found in the perfect crystal, calculated likewise, has its own level (+2/0) 0.07 eV above the valence-band top.", "The chemical potentials rest on energies at 0 K in r²SCAN, by our DFT code, of the elements, the host and any competing phases, each relaxed within its symmetry and searched for lower magnetic states in small cells. Those phases were picked from lists of known and predicted crystals by earlier calculations and learned potentials' estimates, so one may have been missed. Unmeasured cells that seem to be only the host with a little of the guest weren't counted.", "The formation energy depends only on the difference between the two chemical potentials, and other pairs may give the same.", "Between the charges +2 and 0 this Zn's Bader charge changes by only 0.05 e, so the carriers that make that difference probably lie mostly on the host's atoms.", "This Zn has no valence electron left to give once the defect's charge is 0, so at +2 the further holes are on the host's atoms.", "Only the nearest neighbours are listed, so longer bonds may be left out."], "on HSE06": ["Our DFT code then relaxed the perfect cell and six of the defect's structures in HSE06, on the same lattice. The perfect cell's atoms moved by up to 0.04 Å, which gained 0.07 eV, and the defect's structures were given the same moves beforehand. The valence-band top and the gap of 3.92 eV are HSE06's by our DFT code for the crystal's own cell, whose atoms were relaxed likewise, but on a k-mesh and with its symmetry kept. That widened the gap by 0.04 eV.", "At each structure's end our DFT code searched for a lower electronic state, with the net spin free. The atoms were held in that search, so it can miss a state that is lower only once they have moved. For the states that count it found none more than 0.03 eV lower.", "With r²SCAN, VASP also relaxed the states that are stable or nearly so in a larger supercell, of 130 atoms whose images lie 12.8 Å apart, and corrected them likewise. That changed their energies by −0.01 eV at +2, 0.00 eV at +1, +0.01 eV at 0, −0.03 eV at −1 and −0.07 eV at −2. HSE06 wasn't run in that cell, and its energies at those charges are given the same changes. Any other charge takes the change of the nearest one that was repeated without a trapped carrier. Where its own hole is spread and not trapped, that state takes the change of the one without it.", "Its levels in HSE06 aren't settled, since the study in r²SCAN, with self-interaction taken out, traps a hole on it, and the hybrid binds it less than that study does, and by under 0.6 eV if at all, starting from a structure from that study.", "Counting from the valence-band top, the study from r²SCAN's energies, in HSE06's gap of 3.88 eV on r²SCAN's structure, has (+2/+1) unsettled at 0.07 eV; (+1/0) at 0.50 eV; (0/−2) at 3.18 eV. That study's energy at a charge of +1 isn't plain r²SCAN's, whose self-interaction tends to spread a carrier. The trapped hole's energy is taken from its orbital, as calculated in the same structure without that carrier. Not all of that study's levels are settled.", "These further numbers aren't settled. By HSE06's own states, at +2, +1, 0, −1 and −2, (+1/0) lies 0.11 eV inside the valence band, (+2/0) lies 0.34 eV above the valence-band top and (0/−2) lies 0.61 eV below the conduction-band bottom."], "on DD-RSH-CAM": ["Our DFT code then relaxed the perfect cell and six of the defect's structures in DD-RSH-CAM, on the same lattice. The perfect cell's atoms moved by up to 0.06 Å, which gained 0.17 eV, and the defect's structures were given the same moves beforehand. The valence-band top and the gap of 4.42 eV are DD-RSH-CAM's by our DFT code for the crystal's own cell, whose atoms were relaxed likewise, but on a k-mesh and with its symmetry kept. That widened the gap by 0.05 eV. DD-RSH-CAM's share of exact exchange falls from 100% at short range to 16% at long range, which is the inverse of the crystal's electronic permittivity, and is half way between at 0.3 Å. Where a band edge is made of d levels whose shell isn't full, DD-RSH-CAM's gap can be far too wide: by 1 to 3 eV in the monoxides from MnO to NiO (Liu et al., 2020, J. Phys.: Condens. Matter 32, 015502). In our tests it is 0.7 eV too wide in TiO₂, whose shell is empty, and in LiCoO₂, whose cobalt has no moment, it is 6.5 eV where HSE06 gives 4.2.", "The study in r²SCAN has these doubts. At a charge of +2 a lower form was found that couldn't be counted, so its energy and levels aren't settled. The hybrid started only from its structures, so a level beside a charge of +2 isn't settled here either.", "At each structure's end our DFT code searched for a lower electronic state, with the net spin free. The atoms were held in that search, so it can miss a state that is lower only once they have moved. For the states that count it found none more than 0.03 eV lower.", "With r²SCAN, VASP also relaxed the states that are stable or nearly so in a larger supercell, of 130 atoms whose images lie 12.8 Å apart, and corrected them likewise. That changed their energies by −0.01 eV at +2, 0.00 eV at +1, +0.01 eV at 0, −0.03 eV at −1 and −0.07 eV at −2. DD-RSH-CAM wasn't run in that cell, and its energies at those charges are given the same changes. Any other charge takes the change of the nearest one that was repeated without a trapped carrier. Where its own hole is spread and not trapped, that state takes the change of the one without it.", "As the Fermi level rises through the gap, the defect's charge seems to go from +2 to 0, then −2. (+2/0) isn't settled, and came out 0.59 eV above the valence-band top and 3.82 eV below the conduction-band bottom. It takes more than one electron at once (negative U), and there the charge +1 lies 0.52 eV higher. (0/−2) lies 3.71 eV above the valence-band top and 0.70 eV below the conduction-band bottom. It takes more than one electron at once (negative U), and there the charge −1 lies 0.28 eV higher.", "Counting from the valence-band top, the study from r²SCAN's energies, in HSE06's gap of 3.9 eV, has (+2/+1) unsettled at 0.07 eV; (+1/0) at 0.50 eV; (0/−2) at 3.18 eV. That puts (+1/0) 3.38 eV and (0/−2) 0.70 eV below HSE06's conduction-band bottom. That study's energy at a charge of +1 isn't plain r²SCAN's, whose self-interaction tends to spread a carrier. The trapped hole's energy is taken from its orbital, as calculated in the same structure without that carrier. Not all of that study's levels are settled.", "At a charge of 0, it has 4 O at 2.00 to 2.04 Å, where Pb had 9 O at 2.42 to 2.92 Å (of which 5 O are now 3.26 to 4.13 Å away), and lies 1.2 Å off the site. At a charge of +2, it has 5 O at 2.02 to 2.87 Å, where Pb had 9 O at 2.42 to 2.92 Å (of which 4 O are now 2.82 to 3.67 Å away), and lies 0.7 Å off the site, and one O atom has moved 1.7 Å towards the defect's site, and two O have formed a bond of 1.44 Å. At a charge of −2, it has 12 O at 2.82 to 3.20 Å and 3 Zr at 3.35 to 3.44 Å, where Pb had 9 O at 2.42 to 2.92 Å and 1 Zr at 3.27 Å, and lies 0.3 Å off the site.", "The defect's own relaxation in DD-RSH-CAM gained 0.21 eV at +2, 0.28 eV at +1, 0.07 eV at 0, 0.04 eV at −1 and 0.04 eV at −2. With self-interaction taken out, the study in r²SCAN traps a hole 0.50 eV from the valence-band top, at a charge of +1. Methods can differ by half an eV or more on such a carrier, even on one structure.", "The following capture's numbers are only for information, and aren't settled, since one of its two states isn't counted as stable. At a charge of −2 the defect can capture a hole from the valence-band top, which frees 3.43 eV. The atoms then move, by 6.1 amu^½ Å in mass-weighted distance, and give 1.27 eV to phonons, so the emission peaks at 2.16 eV. Of that relaxation, 0.34 eV is the correction for the cell's size, mostly for the ions' polarisation beyond it. The motion and its forces are only those within the cell. By the forces that set off that motion, the phonons' mean energy is 35 meV, and so the Huang–Rhys factor is 36. That makes the band 0.50 eV wide at half its height in the cold, and 0.65 eV at 300 K. The two states' parabolas cross 0.92 eV up, which is the classical barrier to capture without light. Any error in DD-RSH-CAM's gap passes into these energies. This capture is at the level (−1/−2), 3.43 eV above the valence-band top and 0.98 eV below the conduction-band bottom. That isn't among the levels above, since the state at a charge of −1 misses being stable by 0.28 eV where it comes nearest. In that state, with one unpaired electron and 54% of the atoms' spin on one Zn, it has 8 O at 2.17 to 3.09 Å, where Pb had 9 O at 2.42 to 2.92 Å (of which 1 O is now 3.14 Å away), and lies 0.4 Å off the site.", "At a charge of +2 at least one starting structure didn't settle, or moved atoms too far out for this cell, and is left out. At a charge of +2 the search's last stage found a form 0.6 eV lower in PBEsol. It isn't counted, since it moved atoms too far out for this cell, may have distorted the crystal as a whole, or didn't settle in r²SCAN, so such a state isn't ruled out, and the energy and levels at that charge may be off by as much.", "The levels on the other site are only for information, and are from r²SCAN's energies in the first supercell, counted from HSE06's valence-band top. On Pb1 it costs 0.05 eV more in mid-gap, and has (+2/+1) unsettled at 0.25 eV; (+1/0) at 0.50 eV; (0/−2) at 3.16 eV.", "In the study in r²SCAN, but for the move of the conduction-band bottom to HSE06's, the last electron at a charge of −2 is bound hardly more deeply, if at all, than one that traps itself in the perfect crystal, which gains 0.39 eV with its self-interaction avoided. So it may belong or pass to the host, and that charge may not be stable.", "At a charge of +2, some of the holes are in a bond between the host's own O atoms. In DD-RSH-CAM the lowest such bond that we found in the perfect crystal, calculated likewise, has its own level (+2/0) 0.51 eV above the valence-band top.", "This Zn has no valence electron left to give once the defect's charge is 0, so at +2 the further holes are on the host's atoms.", "Only the nearest neighbours are listed, so longer bonds may be left out."]}, "run_times": ["HSE06 single point, with a search for lower states, in our DFT code (60 atoms): 20 s on one H200.", "HSE06 relaxation, with a search for lower states, in our DFT code (60 atoms): 18 s on one H200.", "HSE06 band edges of the host in our DFT code (10 atoms): 26 s on 16 vCPUs (AMD EPYC).", "HSE06 relaxation of the host's own cell in our DFT code (10 atoms): 149 s on 8 vCPUs (Intel Xeon).", "HSE06 band edges of the host in our DFT code (10 atoms): 80 s on 8 vCPUs (Intel Xeon).", "HSE06 relaxation, with a search for lower states, in our DFT code, 6 runs (60 atoms): 498 to 2,633 s each on 8 vCPUs (AMD EPYC, Intel Xeon).", "DD-RSH-CAM single point, with a search for lower states, in our DFT code (60 atoms): 26 s on one H200.", "DD-RSH-CAM relaxation, with a search for lower states, in our DFT code (60 atoms): 20 s on one H100.", "DD-RSH-CAM band edges of the host in our DFT code (10 atoms): 46 s on 16 vCPUs (AMD EPYC).", "DD-RSH-CAM relaxation of the host's own cell in our DFT code (10 atoms): 126 s on 8 vCPUs (AMD EPYC).", "DD-RSH-CAM band edges of the host in our DFT code (10 atoms): 94 s on 8 vCPUs (AMD EPYC).", "DD-RSH-CAM relaxation, with a search for lower states, in our DFT code, 7 runs (60 atoms): 612 to 3,293 s each on 8 vCPUs (AMD EPYC, Intel Xeon).", "DD-RSH-CAM single point, with a search for lower states, in our DFT code (60 atoms): 422 s on 8 vCPUs (AMD EPYC).", "r²SCAN single point, with a search for lower states, in our DFT code, 5 runs (60 atoms): 34 to 81 s each on 8 vCPUs (AMD EPYC, Intel Xeon).", "r²SCAN single point of a reference in our DFT code, 2 runs (1 to 2 atoms): 4 to 6 s each on 8 vCPUs (AMD EPYC)."]}